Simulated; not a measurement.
{"formula": "YIr2Ga2", "space_group": "P4/nmm", "property": "plasma frequency and Fermi velocity", "method": {"name": "r²SCAN", "program": "The DFT code and BoltzTraP2 26.3.1", "known_error": "In our tests on 28 metals, its plasma frequencies missed the measured ones by 13% in the median and were mostly too high, most of all in the magnets Fe and FeSn, at 1.7 and 2.6 times the measured."}, "notes": ["BoltzTraP2 interpolated the bands from 126 irreducible k-points. The sums over the Fermi surface are at 300 K, without spin–orbit coupling. The plasma frequency is Drude's, unscreened. All electrons are taken to have one mean free path λ, which isn't calculated. Correlations that make electrons heavier are left out."], "values": {"plasma_frequency_eV": 4.22, "rms_fermi_velocity_1e5_m_per_s": 5.5, "resistivity_times_mean_free_path_1e-16_ohm_m2": 15.7, "lowest_plasma_frequency_eV": 3.36, "highest_plasma_frequency_eV": 4.59, "resistivity_times_mean_free_path_along_best_axis_1e-16_ohm_m2": 13.2, "resistivity_times_mean_free_path_along_worst_axis_1e-16_ohm_m2": 26.0}, "structure": {"origin_choice": 2, "cell": {"a": 4.22, "c": 10.078}, "sites": [["Y", "2c", 0.25, 0.25, 0.2342], ["Ir", "2a", 0.75, 0.25, 0], ["Ir", "2c", 0.25, 0.25, 0.6313], ["Ga", "2b", 0.75, 0.25, 0.5], ["Ga", "2c", 0.25, 0.25, 0.8723]], "relaxed_in": "r²SCAN", "starting_structure": "a calculated one from the Open Quantum Materials Database"}, "ground_state": {"method": "r²SCAN", "program": "dft", "energy_above_hull_meV_per_atom": 5, "magnetic_order": "none"}, "notes_on_the_results": {"notes": ["The plasma frequency is 4.59 eV in the ab plane and 3.36 along c, with a root mean square of 4.22. On their own k-mesh, these sums have 0.40 states per eV and atom at the Fermi level.", "The resistivity times λ is 13.2 × 10⁻¹⁶ Ω m² in the ab plane and 26.0 along c, with a harmonic mean of 15.7."]}, "run_times": {"this_property": ["r²SCAN single point with band energies (10 atoms, 256 k-points, bands at 50 k-points): 19 s on 4 vCPUs (AMD EPYC).", "r²SCAN single point with band energies, 2 runs (10 atoms, 256 k-points): 9 s (bands at 126 k-points) and 15 s (bands at 320 k-points) on 16 vCPUs (AMD EPYC).", "BoltzTraP2, band interpolation and Boltzmann transport, 2 runs (10 atoms, 10 bands): 4 s (50 irreducible k-points) and 6 s (126 irreducible k-points) on 4 vCPUs (AMD EPYC).", "Together these used 8.3 vCPU-minutes."]}}